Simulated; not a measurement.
{"material": "amorphous Ge₂Ta₂O₉ on GaN", "family": "amorphous insulators on GaN and silicon carbide", "design": {"channel": "GaN", "host": "Ge", "guest": "Ta", "share": 0.5, "nitrogen": 0}, "what": "one cell of amorphous Ge₂Ta₂O₉", "formula": "Ta16Ge16O72", "method": "Quenched from the melt with the learned potential PET-MAD, which also gave the vibrations, and relaxed with its cell in r²SCAN (our DFT code). The gap with vibrations is from one snapshot, so its difference from the gap at rest is noisy. A gap is at Γ. It passes over one filled level for every 20 anions, and up to as many empty ones that are spread over fewer than ten atoms. The optical permittivity is from r²SCAN in VASP.", "check_against_measurements": {"summary": "Barriers for holes were compared with 18 photoemission values from three groups, mostly of simple oxides on GaN. A change of insulator within one group's values was 0.63 eV off, against 1.03 eV for predicting no change, but among the metal oxides alone it was hardly better than predicting no change. Barriers for electrons failed the same check (1.6 eV off, no better than no change), and oxynitrides, the interface's own dipole and the other properties are unchecked.", "properties": {"barrier for holes": {"bar": "missed, with an error in a change of 0.63 eV, where 0.5 was allowed and predicting no change gives 1.03", "least_change_taken_as_resolved": "0.65 eV"}}, "failed": {"barrier for electrons": "an error in a change of 1.63 eV, against a bar of 0.50 and 1.60 for predicting no change"}}, "known_limit": "Against 12 measured cases on GaN and SiC, ten of this method's conduction edges were within about 0.8 eV, as often high as low. MgO's was about 3 eV too low, and that of an oxide of Al and Ti 1.5 eV too high. So a change in the barrier for electrons between insulators was no better than predicting none.", "caveats": ["By our own rule, a cell is partly crystallised if its cations' strongest Bragg peak is over half a perfect crystal's. Glassy ones have 0.15 to 0.4 of it, and some lie between.", "The hybrid's gaps of these glasses can miss those of real films by about 2 eV either way. Silica's is 9.9 eV against a measured 8.9 (Afanas'ev and Stesmans, 2000), and MgO's barriers on GaN are 2.3 eV for holes and 0.1 for electrons, against a measured 1.2 and 2.8 (Supardan and colleagues, 2019)."], "quench_ps": 13.8, "partly_crystallised": false, "density_g_cm3": 5.093, "optical_permittivity_zz": 3.132, "gap_ev": {"r2scan": 4.288, "hse06": 5.398, "dielectric_dependent_pbe0": 6.839, "dielectric_dependent_pbe0_with_vibrations": 6.528}, "cations": {"Ge": {"anions_around": 4.062, "median_bond_angstrom": 1.751}, "Ta": {"anions_around": 5.375, "median_bond_angstrom": 1.927}}, "largest_force_left_ev_angstrom": 0.013, "structure_from_learned_potential": {"lattice_angstrom": [[11.898, 0.0, 0.0], [0.0, 11.898, 0.0], [0.0, 0.0, 11.898]], "sites_fractional": [["O", 0.1828, 0.0877, 0.5008], ["O", 0.4289, 0.4216, 0.749], ["Ta", 0.3788, 0.5789, 0.0938], ["O", 0.2351, 0.7922, 0.3065], ["Ge", 0.1696, 0.8878, 0.2152], ["O", 0.4918, 0.7496, 0.3637], ["O", 0.3006, 0.6829, 0.5099], ["O", 0.8554, 0.7759, 0.5467], ["O", 0.0954, 0.9802, 0.3028], ["O", 0.031, 0.495, 0.5732], ["O", 0.3715, 0.306, 0.0545], ["O", 0.5364, 0.8259, 0.9052], ["Ta", 0.209, 0.3415, 0.0257], ["O", 0.8452, 0.1603, 0.8634], ["O", 0.352, 0.8841, 0.548], ["Ta", 0.5029, 0.2337, 0.026], ["Ge", 0.7668, 0.608, 0.3085], ["O", 0.5555, 0.3606, 0.938], ["Ta", 0.358, 0.8222, 0.401], ["O", 0.6093, 0.3563, 0.4293], ["Ta", 0.384, 0.7689, 0.9056], ["O", 0.2658, 0.9666, 0.1378], ["Ge", 0.9857, 0.8598, 0.0293], ["Ge", 0.7346, 0.4937, 0.7406], ["O", 0.8384, 0.316, 0.4402], ["Ta", 0.7205, 0.2202, 0.1922], ["O", 0.3805, 0.7349, 0.0695], ["O", 0.0402, 0.2068, 0.3417], ["O", 0.0736, 0.6773, 0.4813], ["O", 0.2013, 0.3538, 0.1896], ["O", 0.8825, 0.0825, 0.4594], ["O", 0.033, 0.1159, 0.7259], ["O", 0.56, 0.2772, 0.1785], ["Ge", 0.6272, 0.7902, 0.4076], ["O", 0.6402, 0.1596, 0.5328], ["O", 0.2374, 0.7064, 0.8897], ["Ta", 0.9769, 0.4555, 0.8951], ["Ge", 0.356, 0.0526, 0.2171], ["O", 0.667, 0.3849, 0.6649], ["O", 0.2507, 0.2949, 0.6432], ["O", 0.0961, 0.8161, 0.1146], ["Ge", 0.1473, 0.1078, 0.3554], ["Ge", 0.6801, 0.8149, 0.9005], ["O", 0.8057, 0.5759, 0.1722], ["Ge", 0.9229, 0.2134, 0.7455], ["O", 0.6382, 0.9364, 0.396], ["O", 0.4055, 0.7459, 0.7427], ["Ge", 0.3122, 0.768, 0.6347], ["O", 0.3021, 0.5684, 0.2346], ["O", 0.8193, 0.448, 0.8497], ["O", 0.2319, 0.3554, 0.8626], ["O", 0.8544, 0.1702, 0.12], ["Ta", 0.0965, 0.7092, 0.805], ["Ta", 0.3011, 0.0772, 0.8972], ["O", 0.7349, 0.9627, 0.603], ["O", 0.2709, 0.1513, 0.2884], ["O", 0.0485, 0.3718, 0.0098], ["O", 0.712, 0.1293, 0.3153], ["O", 0.0413, 0.2537, 0.5613], ["Ta", 0.5679, 0.4169, 0.2798], ["O", 0.0866, 0.5478, 0.8354], ["O", 0.7368, 0.9454, 0.947], ["O", 0.6335, 0.5519, 0.3342], ["Ta", 0.8122, 0.0799, 0.9897], ["Ge", 0.8282, 0.6598, 0.0559], ["O", 0.6183, 0.5591, 0.7991], ["O", 0.734, 0.752, 0.317], ["O", 0.5079, 0.5065, 0.1508], ["O", 0.212, 0.1684, 0.9886], ["O", 0.4425, 0.5876, 0.9313], ["Ta", 0.1571, 0.1679, 0.6345], ["O", 0.3227, 0.9202, 0.9111], ["Ge", 0.2787, 0.4315, 0.2865], ["Ge", 0.5105, 0.4786, 0.8573], ["O", 0.3928, 0.959, 0.3291], ["Ge", 0.2842, 0.4064, 0.7369], ["O", 0.2413, 0.5284, 0.6644], ["Ge", 0.9463, 0.2181, 0.4561], ["O", 0.4147, 0.3887, 0.3239], ["O", 0.8267, 0.2274, 0.6392], ["O", 0.9506, 0.0009, 0.0178], ["Ta", 0.7269, 0.0464, 0.4675], ["O", 0.7307, 0.3682, 0.2368], ["O", 0.9846, 0.6814, 0.6988], ["Ta", 0.9285, 0.6298, 0.551], ["O", 0.2029, 0.4525, 0.4108], ["O", 0.9294, 0.5855, 0.9836], ["O", 0.4498, 0.0975, 0.1195], ["O", 0.2515, 0.0905, 0.7511], ["O", 0.4414, 0.1448, 0.8986], ["O", 0.873, 0.7946, 0.0938], ["O", 0.0173, 0.8125, 0.8943], ["Ge", 0.7408, 0.8173, 0.6269], ["O", 0.7406, 0.7865, 0.7687], ["O", 0.9932, 0.3333, 0.7888], ["Ta", 0.1651, 0.5553, 0.5229], ["O", 0.8668, 0.578, 0.4085], ["O", 0.6651, 0.155, 0.0397], ["O", 0.8042, 0.5617, 0.6335], ["O", 0.1783, 0.7869, 0.6899], ["O", 0.6267, 0.7574, 0.5515], ["O", 0.7068, 0.6941, 0.9808], ["Ta", 0.709, 0.3038, 0.5385], ["O", 0.2614, 0.4951, 0.0283]]}, "structure_after_r2scan": {"lattice_angstrom": [[12.215, -0.085, -0.009], [-0.085, 11.987, 0.193], [-0.009, 0.193, 11.604]], "sites_fractional": [["O", 0.1776, 0.0961, 0.5258], ["O", 0.4319, 0.4271, 0.7407], ["Ta", 0.3895, 0.5839, 0.0811], ["O", 0.2281, 0.7746, 0.2852], ["Ge", 0.1423, 0.8786, 0.2292], ["O", 0.4956, 0.7397, 0.3608], ["O", 0.2993, 0.6877, 0.5058], ["O", 0.8516, 0.7679, 0.5618], ["O", 0.1083, 0.955, 0.3493], ["O", 0.0381, 0.4991, 0.5846], ["O", 0.3777, 0.3211, 0.0511], ["O", 0.539, 0.8272, 0.9008], ["Ta", 0.2147, 0.3526, 0.0383], ["O", 0.8338, 0.1568, 0.8578], ["O", 0.3524, 0.8886, 0.5088], ["Ta", 0.494, 0.2334, 0.0224], ["Ge", 0.7737, 0.6138, 0.3182], ["O", 0.5623, 0.3479, 0.9299], ["Ta", 0.3563, 0.8034, 0.3736], ["O", 0.6188, 0.3378, 0.4094], ["Ta", 0.387, 0.7951, 0.894], ["O", 0.2164, 0.9681, 0.1325], ["Ge", 0.9845, 0.858, 0.0164], ["Ge", 0.7495, 0.4664, 0.7417], ["O", 0.8417, 0.3052, 0.411], ["Ta", 0.7088, 0.2102, 0.1865], ["O", 0.39, 0.7397, 0.056], ["O", 0.0391, 0.1784, 0.3357], ["O", 0.0733, 0.679, 0.4795], ["O", 0.2205, 0.3637, 0.2049], ["O", 0.875, 0.0822, 0.4721], ["O", 0.0134, 0.1404, 0.7273], ["O", 0.5482, 0.2582, 0.1822], ["Ge", 0.6218, 0.7873, 0.4147], ["O", 0.654, 0.1564, 0.5471], ["O", 0.2606, 0.7007, 0.8751], ["Ta", 0.9803, 0.4513, 0.9021], ["Ge", 0.3256, 0.04, 0.2015], ["O", 0.677, 0.4051, 0.6287], ["O", 0.2391, 0.3166, 0.6494], ["O", 0.0339, 0.8222, 0.1539], ["Ge", 0.1483, 0.093, 0.3769], ["Ge", 0.6774, 0.8055, 0.9142], ["O", 0.8459, 0.6089, 0.1894], ["Ge", 0.9123, 0.2448, 0.7579], ["O", 0.6316, 0.9324, 0.4058], ["O", 0.4124, 0.781, 0.7268], ["Ge", 0.316, 0.7875, 0.6185], ["O", 0.3329, 0.5803, 0.2393], ["O", 0.8321, 0.3758, 0.8268], ["O", 0.237, 0.3779, 0.8735], ["O", 0.8398, 0.1575, 0.1177], ["Ta", 0.1178, 0.724, 0.8084], ["Ta", 0.2945, 0.094, 0.9149], ["O", 0.7324, 0.9505, 0.6139], ["O", 0.2672, 0.131, 0.2985], ["O", 0.0563, 0.3835, 0.0242], ["O", 0.7066, 0.1236, 0.3203], ["O", 0.0423, 0.2675, 0.5417], ["Ta", 0.5729, 0.4131, 0.2648], ["O", 0.0685, 0.5743, 0.8718], ["O", 0.7237, 0.937, 0.959], ["O", 0.6495, 0.5408, 0.3187], ["Ta", 0.7996, 0.0725, 0.9863], ["Ge", 0.8175, 0.641, 0.0463], ["O", 0.6441, 0.5333, 0.811], ["O", 0.7307, 0.7521, 0.3278], ["O", 0.513, 0.5008, 0.1385], ["O", 0.2094, 0.1884, 0.0069], ["O", 0.4541, 0.5731, 0.9245], ["Ta", 0.14, 0.1915, 0.6466], ["O", 0.3241, 0.9349, 0.9097], ["Ge", 0.299, 0.4464, 0.2964], ["Ge", 0.52, 0.4695, 0.8516], ["O", 0.3901, 0.935, 0.2851], ["Ge", 0.2882, 0.4204, 0.7408], ["O", 0.2382, 0.5472, 0.6793], ["Ge", 0.9469, 0.2124, 0.4463], ["O", 0.4275, 0.394, 0.3311], ["O", 0.8381, 0.2558, 0.6314], ["O", 0.9332, 0.9915, 0.0087], ["Ta", 0.7244, 0.0408, 0.4761], ["O", 0.7214, 0.363, 0.2007], ["O", 0.008, 0.7003, 0.7006], ["Ta", 0.9368, 0.6333, 0.5658], ["O", 0.2188, 0.4672, 0.4187], ["O", 0.8607, 0.5265, 0.9728], ["O", 0.4015, 0.0922, 0.0859], ["O", 0.2281, 0.1133, 0.7742], ["O", 0.4267, 0.1654, 0.8841], ["O", 0.8881, 0.7569, 0.9861], ["O", 0.0778, 0.8401, 0.9048], ["Ge", 0.7371, 0.806, 0.6382], ["O", 0.7389, 0.7717, 0.7843], ["O", 0.0214, 0.3399, 0.7938], ["Ta", 0.1669, 0.5631, 0.5288], ["O", 0.8594, 0.5769, 0.4311], ["O", 0.6509, 0.1445, 0.0383], ["O", 0.8413, 0.56, 0.6796], ["O", 0.1905, 0.8055, 0.6828], ["O", 0.6274, 0.7444, 0.561], ["O", 0.6864, 0.6923, 0.0149], ["Ta", 0.721, 0.3006, 0.522], ["O", 0.2623, 0.5103, 0.0385]]}, "run_times": ["r²SCAN and HSE06 on the channel's crystal in our DFT code (4 atoms): 11 s on 16 vCPUs (Intel Xeon).", "melt, quench and vibrations of the glass with PET-MAD, 6 runs (104 atoms): 2,083 to 2,254 s each on 4 vCPUs (AMD EPYC).", "r²SCAN relaxation of the glass in our DFT code, 6 runs (104 atoms): 156 to 1,776 s each on 16 vCPUs (AMD EPYC, Intel Xeon).", "levels of the glass in our DFT code, once with HSE06 and twice with dielectric-dependent PBE0, 6 runs (104 atoms): 282 to 1,200 s each on 16 vCPUs (AMD EPYC, Intel Xeon).", "melt and quench of the insulator on the channel with PET-MAD, 10 runs (281 atoms): 874 to 1,726 s each on 16 vCPUs (AMD EPYC, Intel Xeon).", "r²SCAN relaxation of the stack in our DFT code, 10 runs (371 atoms): 359 to 743 s each on 16 vCPUs (AMD EPYC, Intel Xeon)."]}